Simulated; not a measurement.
{"material": "amorphous SiO₂/largely crystalline HfO₂ with an oxide layer of 75% Li and 25% W", "family": "dipole layers between amorphous silica and largely crystalline hafnia", "design": {"dopant": "Li", "codopant": "W", "share": 25}, "added_cations_1e14_per_cm2": {"Li": 5.44, "W": 1.81}, "method": "Learned potentials made this structure. NEP89 quenched the two films, and PET-MAD relaxed them, and then, with every mass set to 25 u, melted the middle of the stack at 5000 K, held it at 3200 K for 4.5 ps, cooled it to 1400 K in 9 ps and then to 100 K, and relaxed it. r²SCAN at 500 eV (PAW, Γ point, dipole correction) then relaxed it for up to 12 steps, towards 0.12 eV/Å. Atoms tagged 0 stayed where the potentials put them, and those tagged 2 moved as one body. The undoped stacks' and crystalline oxides' values were calculated beforehand in the DFT code, with the same PAW files. A threshold shift is the vacuum step of a blank, which is the same stack with a layer of HfO₂, less this stack's.", "check_against_measurements": "This method missed its check: for six elements, differences between mean shifts were 0.32 V off, where 0.25 was allowed and predicting no change gives 0.44. That supports a large change's direction, and not its size. The other quantities are unchecked. No measured shift was compared for Li. No measured shift was compared for W.", "limits": "There is no silicon channel, gate metal or fixed charge, and the layer was put at the interface by hand. The potentials have no explicit long-range electrostatics. PET-MAD's energies favour large dipoles more than r²SCAN's do, so it probably exaggerates differences between layers. The slab's free faces can set its gap. The melt's height is fixed by an assumed volume for each oxide, which the added thickness mostly repeats.", "note": "This is one small glass. Its step scatters from glass to glass by 0.6 to 1.2 V, depending on the layer, so only the mean of many is a prediction. A state's shares are as the DFT code divides it among the atoms, and another division would give other shares.", "zero_of_the_shifts": "The blank only adds HfO₂ to HfO₂, which should shift nothing, yet its vacuum step lies 0.26 ± 0.05 V from that of the stack with no layer, for an unknown cause. So the zero of these shifts is unsure by about that much, and those from the blank were mostly more negative than the measured ones.", "threshold_shift_of_all_cells_V": {"mean": -0.741, "standard_error": 0.079, "cells": 127, "mean_from_the_stack_with_no_layer": -0.474}, "r2SCAN": {"vacuum_step_hafnia_less_silica_eV": -2.472, "slab_gap_eV": 1.449, "highest_filled_state_shares": {"Si": 0.06, "O": 0.94, "Hf": 0.0, "Li": 0.0, "W": 0.0}, "lowest_empty_state_shares": {"Si": 0.0, "O": 0.43, "Hf": 0.09, "Li": 0.0, "W": 0.48}, "threshold_shift_V": 1.053, "largest_force_left_eV_per_angstrom": 0.1, "dopants": {"Li": {"effective_coordination_number": 2.97, "oxygen_bond_angstrom": 1.979, "share_of_its_oxygens_on_Si": 0.57, "share_of_its_oxygens_on_Hf": 0.36}, "W": {"effective_coordination_number": 4.35, "oxygen_bond_angstrom": 1.826, "share_of_its_oxygens_on_Si": 0.11, "share_of_its_oxygens_on_Hf": 0.56}}, "Si_O_Si_bridges": 45, "oxygens_on_one_Si": 6, "O_O_bonds": 0}, "structure_from_the_learned_potentials": {"cell_angstrom": [10.5, 10.5, 28.0], "elements": "Si O O Si Si Si Si O O Si Si O Si O O O O O O Si O O Si O O O O Si O Si O Si O O O O O O Si O O O Si O Si O Si Si O Si O Si Si O O Si O O O O O O O Si O Si O O O O O O O O O Hf Hf Hf O O O Hf O Hf O Hf O Hf Hf Hf O O O Hf O O Hf Hf O O Hf Hf O O O Hf O O Hf O O Hf O O O O O Hf Hf O O Hf O O Hf O O Hf Hf O O O O O O O O O O O Hf O O O Li Li Li O W Li Li O O Li W O O O O O O", "tags": "00011000001101010111011001100101111101110100111110001101111001001010101012121222221222212211211211212121112211121121212211221222211121121121112211111111111111111", "positions_angstrom": [[0.76, 0.581, 5.798], [4.452, 4.374, 7.964], [8.65, 3.185, 6.687], [3.269, 3.532, 12.144], [10.151, 4.541, 10.426], [4.683, 7.5, 6.498], [5.706, 1.906, 5.891], [0.191, 9.733, 6.505], [2.17, 0.05, 5.146], [8.631, 1.666, 6.098], [6.074, 6.982, 10.443], [4.454, 7.116, 10.272], [9.533, 9.768, 7.648], [1.107, 2.392, 15.084], [4.379, 6.017, 5.885], [10.472, 6.184, 10.608], [1.183, 1.844, 6.724], [1.664, 0.155, 10.864], [0.832, 3.631, 10.901], [8.216, 0.658, 12.261], [5.341, 3.475, 5.626], [4.301, 10.098, 11.389], [5.81, 5.132, 12.911], [3.704, 10.429, 7.401], [3.813, 7.754, 7.854], [6.848, 0.523, 11.375], [8.785, 4.253, 11.35], [9.352, 4.511, 7.291], [2.787, 3.875, 5.988], [0.918, 3.852, 14.337], [4.206, 8.718, 5.507], [8.526, 3.703, 12.83], [10.279, 9.972, 9.063], [7.258, 4.536, 13.501], [8.137, 9.837, 13.225], [5.7, 10.105, 9.191], [7.197, 1.58, 5.348], [6.478, 8.439, 11.129], [3.193, 4.328, 9.074], [6.297, 5.767, 11.455], [8.646, 0.603, 7.341], [3.547, 4.093, 10.625], [1.56, 3.396, 6.935], [2.054, 3.38, 8.48], [3.191, 7.22, 9.232], [2.142, 4.015, 13.247], [0.955, 7.36, 11.138], [3.175, 0.739, 10.966], [1.986, 7.99, 9.972], [7.62, 7.162, 7.646], [9.89, 1.242, 5.105], [4.726, 0.668, 8.431], [5.827, 9.918, 10.807], [3.108, 1.908, 12.078], [8.622, 8.436, 7.643], [0.139, 10.129, 10.621], [7.008, 6.835, 9.134], [3.79, 1.344, 9.576], [4.746, 3.894, 12.773], [9.582, 4.357, 8.887], [0.354, 4.46, 6.656], [10.42, 8.664, 11.332], [4.675, 0.869, 5.171], [4.265, 4.461, 6.34], [9.542, 0.588, 11.322], [3.661, 10.243, 5.776], [2.541, 5.793, 8.953], [8.454, 5.859, 7.062], [1.778, 7.08, 12.472], [5.608, 1.663, 7.508], [8.186, 2.116, 12.945], [6.298, 7.531, 6.759], [5.05, 8.833, 15.51], [6.602, 1.615, 22.893], [7.696, 8.758, 18.743], [5.164, 1.614, 21.367], [6.041, 1.889, 17.388], [10.42, 5.109, 21.363], [6.276, 10.363, 21.08], [9.047, 5.108, 22.831], [3.75, 6.869, 20.887], [10.414, 1.613, 21.364], [7.354, 6.736, 17.186], [5.162, 8.615, 21.372], [3.748, 10.367, 20.884], [7.749, 10.362, 22.465], [9.008, 3.354, 20.879], [3.493, 6.896, 18.744], [7.752, 6.861, 22.465], [7.753, 3.358, 22.463], [2.451, 8.806, 18.705], [0.87, 5.162, 15.326], [3.791, 8.619, 22.845], [0.944, 5.138, 17.465], [5.372, 1.364, 15.43], [9.002, 6.864, 20.88], [3.65, 10.442, 18.772], [9.062, 10.383, 18.764], [1.35, 8.614, 22.892], [10.131, 5.06, 19.177], [2.499, 6.864, 22.469], [8.812, 3.324, 18.732], [6.285, 3.362, 21.072], [10.119, 1.672, 19.242], [2.178, 3.503, 17.21], [3.444, 3.419, 18.788], [1.036, 3.361, 21.072], [6.608, 5.11, 22.892], [1.001, 1.84, 17.116], [5.323, 10.387, 17.49], [4.875, 6.766, 17.209], [2.501, 3.361, 22.466], [4.836, 3.526, 17.293], [2.36, 5.179, 19.042], [1.028, 6.863, 21.079], [4.962, 8.506, 19.156], [1.026, 10.364, 21.078], [8.736, 6.84, 18.776], [2.497, 10.365, 22.469], [9.043, 8.614, 22.835], [2.382, 1.549, 18.757], [6.188, 8.447, 17.426], [3.792, 1.614, 22.841], [3.758, 3.36, 20.883], [6.19, 5.113, 17.71], [6.277, 6.864, 21.081], [1.356, 5.111, 22.892], [10.413, 8.614, 21.365], [5.168, 5.111, 21.368], [10.073, 6.783, 17.297], [8.192, 9.401, 16.11], [10.179, 8.546, 19.196], [8.999, 10.364, 20.878], [4.882, 5.161, 19.263], [4.934, 1.732, 19.178], [6.603, 8.613, 22.895], [2.14, 6.847, 17.176], [0.081, 10.442, 17.376], [1.35, 1.617, 22.893], [7.617, 5.091, 19.126], [0.836, 8.427, 17.426], [10.139, 3.345, 17.229], [3.796, 5.112, 22.837], [9.042, 1.608, 22.838], [4.544, 6.956, 15.276], [0.977, 7.067, 14.17], [1.452, 0.951, 13.778], [3.256, 10.484, 14.019], [4.227, 10.458, 15.446], [9.329, 5.766, 14.772], [8.546, 8.156, 12.182], [2.863, 0.189, 16.668], [7.708, 1.348, 18.433], [3.638, 7.027, 12.512], [9.354, 9.211, 14.721], [9.24, 7.567, 13.897], [10.3, 0.123, 14.236], [5.069, 6.295, 13.713], [0.491, 8.513, 15.466], [7.351, 3.485, 17.188], [9.853, 4.014, 13.756]]}, "structure_after_r2SCAN": {"cell_angstrom": [10.5, 10.5, 28.0], "elements": "Si O O Si Si Si Si O O Si Si O Si O O O O O O Si O O Si O O O O Si O Si O Si O O O O O O Si O O O Si O Si O Si Si O Si O Si Si O O Si O O O O O O O Si O Si O O O O O O O O O Hf Hf Hf O O O Hf O Hf O Hf O Hf Hf Hf O O O Hf O O Hf Hf O O Hf Hf O O O Hf O O Hf O O Hf O O O O O Hf Hf O O Hf O O Hf O O Hf Hf O O O O O O O O O O O Hf O O O Li Li Li O W Li Li O O Li W O O O O O O", "tags": "00011000001101010111011001100101111101110100111110001101111001001010101012121222221222212211211211212121112211121121212211221222211121121121112211111111111111111", "positions_angstrom": [[0.76, 0.581, 5.798], [4.452, 4.374, 7.964], [8.65, 3.185, 6.687], [3.492, 3.582, 12.067], [10.227, 4.63, 10.388], [4.683, 7.5, 6.498], [5.706, 1.906, 5.891], [0.191, 9.733, 6.505], [2.17, 0.05, 5.146], [8.631, 1.666, 6.098], [6.117, 7.036, 10.458], [4.49, 7.116, 10.289], [9.533, 9.768, 7.648], [1.495, 2.659, 14.938], [4.379, 6.017, 5.885], [10.482, 6.299, 10.532], [1.183, 1.844, 6.724], [1.69, 0.238, 10.839], [0.931, 3.785, 10.885], [8.302, 0.774, 12.204], [5.341, 3.475, 5.626], [4.32, 10.155, 11.367], [5.987, 5.156, 12.908], [3.704, 10.429, 7.401], [3.813, 7.754, 7.854], [6.859, 0.584, 11.455], [8.888, 4.362, 11.355], [9.352, 4.511, 7.291], [2.787, 3.875, 5.988], [1.194, 4.087, 14.17], [4.206, 8.718, 5.507], [8.714, 3.802, 12.829], [10.324, 9.964, 9.033], [7.445, 4.626, 13.526], [8.359, 9.971, 13.202], [5.735, 10.151, 9.21], [7.197, 1.58, 5.348], [6.5, 8.5, 11.14], [3.202, 4.329, 9.059], [6.417, 5.836, 11.466], [8.646, 0.603, 7.341], [3.736, 4.093, 10.553], [1.56, 3.396, 6.935], [2.054, 3.38, 8.48], [3.224, 7.23, 9.24], [2.412, 4.251, 13.088], [1.0, 7.438, 11.073], [3.204, 0.792, 10.933], [2.027, 8.064, 9.916], [7.62, 7.162, 7.646], [9.89, 1.242, 5.105], [4.726, 0.668, 8.431], [5.858, 9.98, 10.825], [3.152, 1.983, 12.04], [8.622, 8.436, 7.643], [0.176, 10.2, 10.574], [7.024, 6.87, 9.139], [3.803, 1.389, 9.548], [4.984, 3.871, 12.698], [9.582, 4.357, 8.887], [0.354, 4.46, 6.656], [10.488, 8.756, 11.333], [4.675, 0.869, 5.171], [4.265, 4.461, 6.34], [9.538, 0.679, 11.169], [3.661, 10.243, 5.776], [2.556, 5.802, 9.015], [8.454, 5.859, 7.062], [1.854, 7.127, 12.376], [5.608, 1.663, 7.508], [8.352, 2.216, 12.929], [6.298, 7.531, 6.759], [5.718, 9.235, 15.237], [7.291, 2.072, 22.584], [8.354, 9.166, 18.523], [5.853, 2.071, 21.058], [6.712, 2.347, 17.034], [11.108, 5.566, 21.054], [6.965, 10.82, 20.771], [9.736, 5.565, 22.522], [4.439, 7.326, 20.579], [11.103, 2.07, 21.055], [8.044, 7.176, 16.887], [5.85, 9.072, 21.064], [4.437, 10.824, 20.576], [8.438, 10.819, 22.156], [9.697, 3.81, 20.571], [4.161, 7.352, 18.429], [8.441, 7.318, 22.156], [8.442, 3.815, 22.154], [3.129, 9.229, 18.404], [1.213, 5.46, 15.084], [4.48, 9.076, 22.536], [1.588, 5.561, 17.177], [5.991, 1.793, 15.119], [9.691, 7.32, 20.572], [4.344, 10.877, 18.477], [9.687, 10.796, 18.441], [2.039, 9.071, 22.583], [10.808, 5.52, 18.904], [3.188, 7.32, 22.161], [9.44, 3.763, 18.442], [6.974, 3.819, 20.763], [10.805, 2.098, 18.92], [2.819, 3.914, 16.923], [4.123, 3.862, 18.474], [1.724, 3.818, 20.763], [7.297, 5.567, 22.584], [1.612, 2.251, 16.985], [6.001, 10.835, 17.182], [5.557, 7.22, 16.938], [3.19, 3.818, 22.157], [5.504, 3.976, 16.976], [3.045, 5.634, 18.72], [1.717, 7.32, 20.77], [5.634, 8.978, 18.869], [1.715, 10.821, 20.77], [9.406, 7.282, 18.491], [3.186, 10.822, 22.16], [9.732, 9.07, 22.526], [3.072, 1.999, 18.543], [6.888, 8.896, 17.116], [4.481, 2.071, 22.532], [4.446, 3.817, 20.575], [6.854, 5.565, 17.402], [6.966, 7.321, 20.772], [2.044, 5.568, 22.583], [11.102, 9.071, 21.056], [5.857, 5.568, 21.059], [10.757, 7.23, 17.04], [8.716, 9.872, 16.024], [10.863, 9.002, 18.896], [9.688, 10.821, 20.569], [5.565, 5.602, 18.964], [5.631, 2.189, 18.857], [7.292, 9.07, 22.586], [2.819, 7.28, 16.809], [0.715, 10.854, 17.077], [2.039, 2.074, 22.585], [8.28, 5.536, 18.828], [1.504, 8.863, 17.113], [10.785, 3.806, 17.015], [4.485, 5.569, 22.528], [9.731, 2.065, 22.529], [4.944, 7.372, 15.105], [1.233, 7.292, 14.088], [1.86, 1.238, 13.602], [3.793, 10.812, 13.888], [4.881, 10.858, 15.211], [9.67, 5.976, 14.632], [8.723, 8.245, 12.204], [3.537, 0.613, 16.469], [8.38, 1.811, 18.119], [3.66, 6.771, 12.466], [9.769, 9.528, 14.544], [9.584, 7.805, 13.913], [10.628, 0.404, 13.87], [5.197, 6.279, 13.72], [0.989, 8.935, 15.191], [8.021, 3.944, 16.874], [10.07, 4.15, 13.725]]}, "run_times": ["melt and quench of 2 cells with the learned potential PET-MAD, 64 runs (161 atoms): 2,930 to 5,419 s each on 4 vCPUs (AMD EPYC, Intel Xeon).", "r²SCAN relaxation, 127 runs (161 atoms): 95 to 744 s each on 16 vCPUs (AMD EPYC, Intel Xeon).", "HSE06 single point, 4 runs (161 atoms): 447 to 603 s each on 16 vCPUs (AMD EPYC, Intel Xeon)."]}